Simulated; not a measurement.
{"material": "amorphous B₄₆Na₂₀Si₂₀Ge₁₄ oxide", "family": "silicate glasses and oxynitrides", "design": {"base": "B", "second": "Na", "second_percent": 20, "third": "Si", "third_percent": 20, "fourth": "Ge", "fourth_percent": 14, "nitrogen": 0}, "nominal_atomic_percent": {"B": 18.62, "Ge": 5.67, "Na": 8.1, "O": 59.51, "Si": 8.1}, "method": "The learned potential PET-MAD-S 1.6 cooled 6 melts of about 99 atoms (starting temperature 2900 to 4100 K) at 81 to 110 K/ps, with its pressure corrected to DFT's, to 45% of their starting temperature, and then to 300 K in a few ps. r²SCAN+rVV10 then relaxed each glass's atoms and volume at 0 K. Springs kept the hot anions from pairing. So fast a quench leaves more disorder than a real glass has, and the composition may really crystallise or unmix. VASP then calculated the cells in r²SCAN+rVV10 at one k-point, without spin. A cell counts as relaxed if no force is over 0.15 eV/Å. A learned potential proposes how the ions follow a strain or a field, and directions in which it slides are pinned. That can leave one cell's modulus a fifth too high. The moduli are Voigt's averages, an upper bound. Neighbours are counted within 1.32 times the cation's usual distance to its three nearest anions, and their means are over the cations. The mean bond length averages each kind of bond's median. The formation energy is from the elements' crystals and molecules, whose runs had their own cutoff and k-meshes, with no correction. The electrons' responses are plain r²SCAN's. The spectrum is of independent electrons on a finer mesh, with the empty bands raised by HSE06's shift. Tauc's line is fitted where α is 30,000 to 100,000 per cm, and no gap is given where it ends well below the cells' lowest transitions. The index is at 633 nm, from ε∞ in a finite field, with that spectrum's dispersion.", "check_against_measurements": {"summary": "Against measurements on dense films and bulk glasses of oxides and oxynitrides, this method's mean error, and its root-mean-square error in a change, were: density 1% low and 5% (45 cases); Young's modulus 18% low and 21% (29 cases); index 1% high and 3% (34 cases); dielectric constant κ 3% low and 37% (76 cases); Tauc gap 13% low and 23% (31 cases, and 1 with no value). Over amorphous materials of all sorts, they were 1% high and 2% for 50 bond lengths, and 1% high and 13% for 53 coordination numbers. No formation energy or thermal conductivity was compared.", "properties": {"density": {"bar": "met", "least_change_taken_as_resolved": "12%"}, "Young's modulus": {"bar": "missed, with an error in a change of 21% (23% among films), against a bar of 11% and 64% for predicting no change", "least_change_taken_as_resolved": "26%"}, "refractive index": {"bar": "missed, with an error in a change of 4.1% among films, against a bar of 3.5% and 19% for predicting no change", "least_change_taken_as_resolved": "7%"}, "dielectric constant κ": {"bar": "missed, with an error in a change of 37% (45% among films), against a bar of 15% and 90% for predicting no change", "least_change_taken_as_resolved": "57%"}, "Tauc gap": {"bar": "missed, with an error in a change of 23%, against a bar of 9% and 39% for predicting no change", "least_change_taken_as_resolved": "26%"}, "mean bond length": {"bar": "missed, with an error in a change of 2.7% among films, against a bar of 2% and 22% for predicting no change", "least_change_taken_as_resolved": "4%"}, "mean coordination number": {"bar": "missed, with an error in a change of 13% (15% among films), against a bar of 10% and 69% for predicting no change", "least_change_taken_as_resolved": "17%"}}}, "density_g_per_cm3": {"mean": 2.507, "standard_error": 0.055, "cells": 6}, "youngs_modulus_gpa": {"mean": 34.311, "standard_error": 2.459, "cells": 5}, "refractive_index": {"mean": 1.507, "standard_error": 0.013, "cells": 4}, "static_dielectric_constant": {"mean": 5.217, "standard_error": 0.096, "cells": 4}, "tauc_gap_ev": {"mean": 6.052, "standard_error": 0.092, "cells": 4}, "mean_coordination": {"mean": 3.958, "standard_error": 0.039, "cells": 6}, "mean_bond_length_angstrom": {"mean": 1.787, "standard_error": 0.005, "cells": 6}, "formation_energy_ev_per_atom": {"mean": -2.451, "standard_error": 0.009, "cells": 6}, "reuss_lower_bound_on_youngs_modulus_gpa": 21.794, "neighbours": {"B": {"O": {"number": 3.109, "median_distance_angstrom": 1.379}}, "Ge": {"O": {"number": 4.235, "median_distance_angstrom": 1.762}}, "Na": {"O": {"number": 5.646, "median_distance_angstrom": 2.43}}, "O": {"B": {"number": 0.969, "median_distance_angstrom": 1.379}, "Ge": {"number": 0.408, "median_distance_angstrom": 1.762}, "Na": {"number": 0.768, "median_distance_angstrom": 2.43}, "Si": {"number": 0.547, "median_distance_angstrom": 1.623}}, "Si": {"O": {"number": 4.021, "median_distance_angstrom": 1.623}}}, "spectrum": {"note": "Near and below the gap it includes the defect states that so fast a quench leaves.", "photon_energy_ev": [5.1, 5.6, 6.1, 6.6, 7.1, 7.6, 8.1, 8.6, 9.1], "epsilon_2": [0.005, 0.011, 0.043, 0.084, 0.199, 0.403, 0.578, 0.69, 0.978]}, "notes_on_the_results": {"remarks": ["Cell 4 gave no elastic constants.", "HSE06's highest filled and lowest empty levels at Γ, which may be a defect's, lie 4.69, 4.62, 5.25, 5.59 eV apart in the cells. It puts the six levels on each side of the gap 1.24 eV further apart, on average, than r²SCAN does.", "Tauc's line is fitted to the cells' mean r²SCAN spectrum of independent electrons, raised by that much, where α is 30,000 to 100,000 cm⁻¹. α first reaches 10,000 cm⁻¹ at 6.20 eV and 100,000 cm⁻¹ at 7.75 eV.", "The cells' own indices are 1.518, 1.487, 1.486, 1.537, and those cells' mean density is 2.454 g/cm³."]}, "run_times": ["melt and quench on the learned potential PET-MAD-S 1.6 (with VASP's single points, to correct its pressure), 6 runs (96 to 101 atoms): 6,578 to 14,777 s each on 4 vCPUs (AMD EPYC).", "r²SCAN+rVV10 relaxation in VASP, 6 runs (96 to 101 atoms): 758 to 1,376 s each on 16 vCPUs (AMD EPYC).", "r²SCAN response to a field in VASP, 4 runs (96 to 101 atoms): 1,434 to 2,473 s each on 16 vCPUs (AMD EPYC).", "r²SCAN+rVV10 force constants in VASP, 4 runs (96 to 101 atoms): 939 to 1,616 s each on 16 vCPUs (AMD EPYC).", "r²SCAN+rVV10 elastic constants in VASP, 6 runs (96 to 101 atoms): 1,551 to 2,439 s each on 16 vCPUs (AMD EPYC).", "HSE06 levels in VASP, 4 runs (96 to 101 atoms): 122 to 182 s each on 16 vCPUs (AMD EPYC).", "r²SCAN optical spectrum in VASP, 4 runs (96 to 101 atoms): 528 to 898 s each on 16 vCPUs (AMD EPYC, Intel Xeon).", "r²SCAN response to a field in VASP (again, by damped steps, as the Born charges had missed their sum rule), 3 runs (96 to 101 atoms): 1,917 to 3,921 s each on 16 vCPUs (AMD EPYC)."]}